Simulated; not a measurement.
{"formula": "Hf6ZnSb2", "space_group": "P-62m", "property": "Bader charges", "method": {"name": "r²SCAN, with Bader's analysis of the density", "program": "our DFT code", "known_error": "In our tests on over 100 crystals, our DFT code's and VASP's mean charges of an element differed by 0.01 e in the median, and by about 0.3 e at most, in perchlorates, where our DFT code's match a calculation with all the electrons."}, "notes": ["A Bader charge is not an oxidation state: in a salt it's usually smaller, and in an alloy it also counts how the atoms share the space.", "Our own script averages the atoms' charges, and gives any maximum of the density on a bond between two like atoms of a non-metal or metalloid to those atoms.", "Electrons between the atoms, as in an electride, count as an atom's unless the density has a maximum there.", "The values leave out spin–orbit coupling."], "structure": {"cell": {"a": 7.578, "c": 3.803}, "sites": [["Hf", "3f", 0.4012, 0, 0], ["Hf", "3g", 0.7577, 0, 0.5], ["Zn", "1a", 0, 0, 0], ["Sb", "2d", "1/3", "2/3", 0.5]], "relaxed_in": "r²SCAN", "starting_structure": "a calculated one from the Alexandria database"}, "values": {"mean_charges_e": {"Hf": 0.92, "Zn": -1.78, "Sb": -1.86}, "mean_basin_volumes_Å3": {"Hf": 18.2, "Zn": 20.2, "Sb": 29.8}}, "ground_state": {"method": "r²SCAN", "program": "our DFT code", "energy_above_hull_meV_per_atom": 0, "magnetic_order": "none"}, "run_times": {"this_property": ["Our DFT code, r²SCAN single point with Bader charges (9 atoms, 637 k-points): 58 s on 4 vCPUs (AMD EPYC)."]}}